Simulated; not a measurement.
{"formula": "NaPt2Ga2", "space_group": "P4/mbm", "property": "optical response and colour of a metal", "method": {"name": "r²SCAN", "program": "dft", "known_error": "In our tests on 21 metals, its reflectance near 633 nm missed the measured one by 4 percentage points in the median, but by 19 to 28 in copper, TiN and AuAl₂, and in an earlier test by 38 in VN."}, "notes": ["The spectrum is that of independent particles, without local fields or spin–orbit coupling. The free electrons' damping isn't calculated, but taken as 0.1 eV. The transitions between bands are smeared by 0.1 eV, and their lifetimes, which would smooth peaks and dips, are left out.", "The lowest plasmon is taken as the first energy at which ε₁ rises through zero with an ε₂ under 2, or under 5 if that zero is sharp. The strongest peak of energy loss can lie far higher. Over 8 eV ε₁ often grazes zero, so the plasmon can be many eV wide, and another zero could have counted. Its energy hasn't been tested against measurement."], "structure": {"cell": {"a": 7.634, "c": 2.768}, "sites": [["Na", "2a", 0, 0, 0], ["Pt", "4h", 0.1658, 0.6658, 0.5], ["Ga", "4g", 0.3684, 0.8684, 0]], "relaxed_in": "r²SCAN", "starting_structure": "a calculated one from the Alexandria database"}, "values": {"unscreened_plasma_energy_of_free_electrons_eV": 5.52, "least_unscreened_plasma_energy_over_polarisations_eV": 5.32, "polarisation_of_plasmon_and_onset": "none, as they are those of the mean ε", "lowest_plasmon_eV": 14.52, "interband_onset_eV": null, "reflectance_percent": {"450 nm": 44, "550 nm": 54, "633 nm": 57, "650 nm": 57}, "permittivity_at_633_nm": {"ε1": -4.3, "ε2": 9.9}, "interband_ε2": {"0.5 eV": 41, "0.75 eV": 40, "1 eV": 24, "1.25 eV": 15, "1.5 eV": 16, "2 eV": 9.4, "3 eV": 8.0, "5 eV": 8.2}, "plasmonic_quality_−ε1/ε2_at_633_nm": 0.43, "colour_CIELAB": {"L*": 78, "a*": 0, "b*": 10, "C*": 10}, "sunlight_absorbed_by_an_opaque_piece_percent": 40, "daylight_through_a_10_nm_film_percent": 33, "width_of_hyperbolic_range_eV": 0.0, "absorption_of_a_small_sphere_in_water_um2_per_um3": {"400 to 700 nm": 20, "700 to 1350 nm": 8.1}, "mean_interband_ε2_from_800_to_2500_nm": 26}, "ground_state": {"method": "r²SCAN", "program": "dft", "energy_above_hull_meV_per_atom": 0, "magnetic_order": "none"}, "notes_on_the_results": {"notes": ["A reflectance is a flat surface's at normal incidence, and the colour is that of its mirror reflection in daylight. They and ε are means over polarisations. The film is free-standing, and the sunlight is AM1.5G. The sphere is far smaller than the wavelength, and a value for a range is a mean over photon energy.", "The crystal is so anisotropic that the film is calculated from the whole tensor of ε, and not from its mean. The film's value is the daylight that passes through flat grains which are much wider than the wavelength, averaged over all their orientations, for unpolarised light that falls face on. A single crystal 10 nm thick would pass 30 to 35%, depending on its orientation. A film whose grains are far smaller than its thickness would pass 34%, by Bruggeman's effective medium. We haven't tested either model of the grains against a measured film, and grains of a size between them can give a value outside both.", "The free electrons' plasma energy is 5.52 eV (5.6 across c and 5.3 along c). The mean ε₁ first rises through zero at 2.84 eV, but with an ε₂ of 8.5 that is too damped to count as a plasmon. The lowest zero that is sharp, or has little loss, is the plasmon at 14.52 eV. By axis, the lowest plasmons are: none under 8 eV (a zero at 5.42 eV is too damped) across c and 1.44 eV along c.", "The mean ε₂ of the transitions between bands is already over 1 at 0.3 eV, the lowest energy that is looked at, so no onset is given. A clear window, in which it stays under 1 just above the plasmon, is looked for only where the plasmon lies under 5 eV.", "At 633 nm, by axis, ε is −12 + 13i across c and 11 + 4.6i along c. Depending on the polarisation, it reflects 69% across c and 31% along c, a contrast of 38 points.", "Between 0.5 and 5 eV, a small sphere of it in water absorbs with its most prominent peak at 1.31 eV, where its cross-section for each volume is 23 μm² per μm³ and ε is −3.3 + 2.3i for the polarisation that absorbs most. By 5 eV that cross-section has risen further, to 63. The sphere's plasmon needs ε₁ near −3.5 and a small ε₂.", "From 1.44 eV to 5.16 eV, ε₁ is negative for one polarisation and positive for another, and that is the widest of several such stretches. But to count as hyperbolic it has to be larger in size than ε₂ in both, and no such range is 0.05 eV wide. Within that stretch it comes nearest at 1.88 eV, where ε is −14 + 14i across c and 9.4 + 3.7i along c."]}, "run_times": {"this_property": ["r²SCAN single point with independent-particle optics (10 atoms, 352 k-points, 176-point k-mesh for the optics, 143 bands, k·p interpolation between the k-points): 46 s on 4 vCPUs (AMD EPYC)."]}}